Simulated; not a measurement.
{"film": "amorphous In₂O₃", "defect": "an oxygen vacancy", "method": "Plane-wave PAW DFT in VASP 6.6.1, with the potentials In_d, Ga_d_GW, Zn, O and H, at 450 eV, in a periodic amorphous cell of about 72 metal atoms, made self-consistent at the one k-point (¼, ¼, ¼). Each run begins with a rough one in PBEsol, which in a charged cell gives a BRMIX warning, as it starts from neutral atoms. Every run is a single point at a structure that r²SCAN relaxed in our DFT code, in a cell that a learned potential had quenched. A defect's structure is a minimum from a search about one site. It needn't be the lowest there, nor its charge the stable one. The cell has one defect for about 100 O, and a uniform background cancels any charge. Its O are matched to the perfect film's by the least movement, which also names any vacant site, and a distance from the defect is from the nearest of that site and its H. r²SCAN and LAK are meta-GGAs, and HSE06 is a screened hybrid. A quadrupole coupling, as NMR sees it, is C_Q = eQV_zz/h, where V_zz is the largest principal value in size of the electric field gradient at the nucleus, with the atoms at rest and no spin. η is that tensor's asymmetry, from 0 to 1, and near 1 the sign of C_Q means little. Q is 2.85783 for ²H, −25.58 for ¹⁷O, 772 for ¹¹⁵In, 107 for ⁷¹Ga and 122 for ⁶⁷Zn, in mb (Pyykkö, Mol. Phys. 116, 1328, 2018), the last good to 8%. The cores are frozen, so their polarisation is left out. The atoms described are any H, any hydroxyl's O, the nearest metal to any H on metal and, where electrons are trapped, the nearby metal or pair of metals whose spheres gain most s electrons in r²SCAN. Beside an H, those must also match the metals that hold the electrons in our DFT code. If that leaves no O or no metal, the most changed one is added, which is that within 4 Å whose 1s level the defect moves most, up or down. In, Ga and Zn count as bonded to O within 2.65, 2.35 and 2.5 Å, and to H within 2.45, 2.2 and 2.25, and H to O within 1.3.", "film's_making": "The film is modelled by 7 cubic, periodic and stoichiometric cells of 180 atoms, with no surface and no hydrogen of their own. A learned potential cooled each from a melt, at 30 K/ps from 1,900 to 700 K, at no pressure. Most compositions were cooled more slowly, but those like this one then tend to crystallise. 5 more of this film's cells were dropped for beginning to crystallise. r²SCAN relaxed the cells to zero pressure, though a cube keeps a shear stress of about 1 GPa, and aged them: it put a vacancy (neutral, and +2) or a proton at each O, or a hydride beside each metal atom, relaxed, undid that and relaxed again, and kept any form that was over 0.04 eV lower with no O–O or metal–metal bond. A wider search can still find lower ones. A sputtered or ALD film isn't made so, and its structure may differ.", "known_errors": "Against PySCF's r²SCAN with all electrons in 11 small molecules, the gradients at In, Ga and Zn were on average 10 to 12% too small with the usual potentials, and 2 to 4% with semicore ones, which free the next s and p shells. With either they were about 4% too small at O, and 3% too large at H. In four cells of amorphous InGaZnO₄, semicore potentials raised In's by 10%, Ga's by 9% and Zn's by 4%. No value here is corrected for that. In five defects' cells with the usual potentials, a cutoff of 600 eV or four k-points moved an element's in r²SCAN by under 1% on average. No larger cell was tried, and no second code has repeated a film.", "lab_check": "Against seven measured couplings of Zn, Ga and O in crystalline oxides and hydroxides, r²SCAN's median miss was 20%, which misses our bar of 15%, LAK's 20% and HSE06's 18%. r²SCAN's were 20 to 26% too small at three Ga, 43% at the one Zn, and up to 17% too large at three O. With semicore potentials, which we tried afterwards, its median miss was 18%. We found none at In or H, or in a film.", "series": "Quadrupole couplings: oxygen vacancies in amorphous In₂O₃", "cell": {"name": "cell 5, site 128", "atoms_with_no_defect": "In72 O108", "side_Å": 13.43, "film's_density_g/cm³": 6.77}, "charge": "+2", "metals_about_the_vacant_site_in_the_perfect_film": "In3", "atoms_within_4_Å_of_the_defect_or_described_below,_by_their_numbers_in_this_cell,_xyz_in_Å": "the vacant site: 0.00 0.00 0.00; In 44: -0.51 -2.16 0.00; In 14: -1.63 0.51 1.71; O 171: 1.30 1.43 -1.56; O 89: 1.27 -1.95 -1.01; O 161: -1.08 2.23 0.64; O 154: -0.75 -1.47 1.97; In 66: 2.43 -0.23 -1.01; O 138: 2.36 -0.52 1.26; In 6: 0.87 2.84 -0.09; O 153: -2.28 -1.76 -0.89; In 53: 0.97 -0.66 3.16; O 115: -3.27 0.74 0.41; O 85: -0.29 1.10 3.21; O 100: -2.09 0.80 -2.61; In 8: -2.47 2.28 -1.08; In 34: -0.34 1.58 -3.30; O 148: 2.02 2.69 1.64; O 159: -0.73 3.25 -1.93; In 45: -2.17 -1.35 -2.99; O 140: -0.28 -0.93 -3.85", "nuclei": [{"nucleus": "¹⁷O of atom 154", "is": "the most changed O within 4 Å", "neighbours_(and_how_many_O_each_metal_has)": "In at 2.10 Å (4 O), In at 2.17 Å (5 O), In at 2.24 Å (6 O), In at 2.41 Å (5 O)", "from_the_defect_Å": 2.57, "in_the_perfect_film": "In at 2.15 Å (5 O), In at 2.22 Å (6 O), In at 2.23 Å (5 O), In at 2.33 Å (6 O)", "moved_from_there_Å": 0.26, "in_the_perfect_film_in_r²SCAN": {"C_Q_MHz": -2.0, "η": 0.78}, "C_Q_MHz": {"r²SCAN": 2.63, "LAK": 2.45, "HSE06": 2.78}, "η": {"r²SCAN": 0.75, "LAK": 0.76, "HSE06": 0.75}}, {"nucleus": "¹¹⁵In of atom 44", "is": "the most changed metal within 4 Å", "neighbours": "O at 2.02, 2.05, 2.06 and 2.10 Å; nearest metal In at 3.20 Å", "from_the_defect_Å": 2.22, "in_the_perfect_film": "O at 2.06, 2.09, 2.11, 2.20 and 2.23 Å; nearest metal In at 3.10 Å", "moved_from_there_Å": 0.18, "in_the_perfect_film_in_r²SCAN": {"C_Q_MHz": -255, "η": 0.84}, "C_Q_MHz": {"r²SCAN": -206, "LAK": -202, "HSE06": -220}, "η": {"r²SCAN": 0.78, "LAK": 0.78, "HSE06": 0.77}}], "other_atoms_within_4_Å": {"columns": "the atom (and its neighbours), its distance from the defect in Å, C_Q in MHz in the perfect film in r²SCAN, the same here in r²SCAN, LAK and HSE06, and η here in r²SCAN", "rows": ["In 14 (5 O, was 6 O) 2.42 120 230 229 241 0.75", "O 171 (In4) 2.49 2.02 2.39 2.11 2.63 0.60", "O 89 (In3, was In4) 2.54 -1.69 4.30 3.99 4.56 0.44", "O 161 (In4) 2.56 -0.82 1.67 1.59 1.75 0.85", "In 66 (5 O, was 6 O) 2.64 -126 -141 -141 -148 0.93", "O 138 (In4) 2.73 -1.97 1.67 1.61 1.72 0.44", "In 6 (6 O) 2.97 218 -166 -165 -174 0.83", "O 153 (In3) 3.01 4.68 5.18 4.79 5.46 0.52", "In 53 (6 O) 3.37 162 149 148 157 0.75", "O 115 (In4) 3.38 -1.41 1.79 1.74 1.81 0.72", "O 85 (In4) 3.41 -2.33 -2.50 -2.42 -2.56 0.80", "O 100 (In3) 3.44 4.06 3.96 3.53 4.28 0.32", "In 8 (6 O) 3.53 -189 -176 -175 -185 0.69", "In 34 (6 O) 3.68 -349 -376 -373 -398 0.14", "O 148 (In3) 3.75 3.79 3.37 3.07 3.63 0.49", "O 159 (In4) 3.85 -3.54 -3.48 -3.22 -3.70 0.74", "In 45 (6 O) 3.94 -209 -191 -189 -202 0.49", "O 140 (In4) 3.97 2.04 2.01 1.91 2.11 0.61"]}, "run_times": ["r²SCAN ground state, with core levels and field gradients, in VASP, 2 runs (179 to 180 atoms): 859 to 911 s each on 16 vCPUs (AMD EPYC, Intel Xeon).", "LAK ground state, with core levels and field gradients, in VASP (179 atoms): 1,198 s on 16 vCPUs (Intel Xeon).", "HSE06 ground state, with core levels and field gradients, in VASP (179 atoms): 2,623 s on 16 vCPUs (Intel Xeon)."]}